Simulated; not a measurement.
{"formula": "Ca2Ni16Zn", "space_group": "R3m", "property": "Bader charges", "method": {"name": "r²SCAN, with Bader's analysis of the density", "program": "our DFT code", "known_error": "In our tests on over 100 crystals, our DFT code's and VASP's mean charges of an element differed by 0.01 e in the median, and by about 0.3 e at most, in perchlorates, where our DFT code's match a calculation with all the electrons."}, "notes": ["Sites are numbered by element in the order of the structure's list, and are given only where an element's atoms differ by 0.05 e or more.", "A Bader charge is not an oxidation state: in a salt it's usually smaller, and in an alloy it also counts how the atoms share the space.", "Our own script averages the atoms' charges, and gives any maximum of the density on a bond between two like atoms of a non-metal or metalloid to those atoms.", "Electrons between the atoms, as in an electride, count as an atom's unless the density has a maximum there.", "The remaining notes are on the crystal's structure and ground state.", "r²SCAN can give a metal moments that are too large, or that the real one lacks, and can choose the wrong order."], "values": {"mean_charges_e": {"Ca": 1.37, "Ni": -0.19, "Zn": 0.32}, "charges_of_unlike_sites_e": {"Ni1": -0.04, "Ni2": -0.21, "Ni3": -0.24, "Ni4": -0.23, "Ni5": -0.16}, "mean_basin_volumes_Å3": {"Ca": 12.1, "Ni": 12.6, "Zn": 11.4}}, "structure": {"cell": {"a": 8.276, "c": 11.969}, "sites": [["Ca", "3a", 0, 0, 0], ["Ca", "3a", 0, 0, 0.31], ["Ni", "3a", 0, 0, 0.5545], ["Ni", "9b", 0.165, 0.835, 0.4859], ["Ni", "9b", 0.165, 0.835, 0.8321], ["Ni", "9b", 0.1685, 0.8315, 0.1407], ["Ni", "18c", -0.0002, 0.2916, 0.6524], ["Zn", "3a", 0, 0, 0.7518]], "relaxed_in": "r²SCAN", "starting_structure": "a calculated one from the Alexandria database"}, "ground_state": {"method": "r²SCAN", "program": "our DFT code", "energy_above_hull_meV_per_atom": 11, "magnetic_order": "ferromagnetic"}, "run_times": {"this_property": ["Our DFT code, r²SCAN single point with Bader charges (19 atoms, 500 k-points, spin-polarised): 2.5 min on 16 vCPUs (AMD EPYC)."]}}